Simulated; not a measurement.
{"formula": "Cu2HgGeSe2S2", "space_group": "Fmm2", "property": "infrared spectrum", "method": {"name": "r²SCAN, from the harmonic vibrations at Γ and the Born charges", "program": "dft", "known_error": "In our tests of r²SCAN on 200 measured infrared and Raman lines of 41 crystals, half of the frequencies were within 1.6% and nine in ten within 7%, soft ones worst, but no intensity was compared with a measurement."}, "notes": ["By symmetry, the optical modes are 3A2, seen in Raman spectra alone; and 6A1 + 6B1 + 6B2, seen in both Raman and infrared spectra.", "Only a few kinds of bond are examined in naming a mode's motion, so it may also stretch others.", "The lines are at their harmonic, transverse frequencies. Stability away from Γ wasn't calculated. Intensities are areas, averaged over directions and for a mole of the formula as it's written. A relative one has the largest as 100, and is null where symmetry forbids the line. Brackets give the direction of the field that is absorbed. Only the main shares of the kinetic energy are given.", "The values leave out spin–orbit coupling.", "The remaining notes are on the crystal's structure and ground state.", "r²SCAN puts Cu's and Ag's filled d levels too high, so such a compound's gap is typically 0.6 to 1.1 eV too narrow, and can close."], "caution": "Some of these results are doubtful; see the notes after them.", "values": {"infrared_active_lines": 18, "strongest_line_cm-1": null}, "structure": {"cell": {"a": 7.966, "b": 8.006, "c": 10.794}, "sites": [["Cu", "8b", 0.25, 0.25, 0], ["Hg", "4a", 0, 0, 0.2334], ["Ge", "4a", 0, 0, 0.7306], ["Se", "8c", 0, 0.2288, 0.8725], ["S", "8d", 0.2246, 0, 0.6008]], "relaxed_in": "r²SCAN", "starting_structure": "a calculated one from the Open Quantum Materials Database"}, "ground_state": {"method": "r²SCAN", "program": "dft", "energy_above_hull_meV_per_atom": 23, "magnetic_order": "none"}, "notes_on_the_results": {"notes": ["In r²SCAN the least direct gap is only 0.22 eV, under our limit of 0.3 eV, below which the response to a field may not be converged. So the spectrum's numbers are only as calculated, and none but the number of lines counts as a value.", "The Born charges, as means over directions and each element's atoms, are 0.99 for Cu, 2.83 for Hg, 2.84 for Ge, −1.69 for Se and −2.14 for S. A line's dipole needn't follow from the mean Born charges, since their principal values run from 2.24 to 3.20 for Hg, from −2.70 to −0.81 for Se and from −3.32 to −1.25 for S.", "The highest longitudinal wave lies at 351 cm⁻¹."]}, "run_times": {"this_property": ["r²SCAN DFPT Γ-point phonons, permittivity and Born charges with their ground state (8 atoms, 245 k-points, 11×11×11 k-mesh for the density and further k-points of its own for the field's response): 2.1 min on 16 vCPUs (AMD EPYC)."]}}